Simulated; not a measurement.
{"formula": "BaAu2S2", "space_group": "I4_1/amd", "property": "relaxed structure and formation energy", "method": {"name": "r²SCAN+rVV10", "program": "our DFT code", "known_error": "On compounds with a large volume per atom in our tests, it missed measured formation enthalpies by 0.06 eV per atom and volumes by 1.7% on average. Its competing phases and elements may have used any of our builds. Put on one zero, their energies agreed within 0.13 meV per atom in nine of ten, but about one magnetic run in fifty ended in another state."}, "notes": ["A learned potential took the relaxation's first steps, and DFT finished it. No distortion of lower symmetry was looked for, except any that an order of spins or orbitals brings, so the crystal may be unstable against one.", "The values with spin–orbit coupling rest on a further run, with no atom moved. All the others leave it out. In our tests on six compounds, our DFT code and VASP differed by 0.01 eV per atom on average in the coupling's effect on the formation energy.", "The hull is built from a list of measured and predicted phases of these elements, in the same method. Most of those were relaxed by a learned potential and then loosely by DFT, which in a few left the potential's cell as it was.", "In our tests the cohesive energies of 22 transition metals missed by 0.4 eV per atom on average, and a compound carries its elements' errors in proportion.", "The formation energy is relative to bcc Ba, fcc Au and orthorhombic S₈.", "The gap in r²SCAN+rVV10 is typically 20 to 30% too narrow, by our tests."], "values": {"formation_energy_eV_per_atom": -1.066, "energy_above_hull_meV_per_atom": 0, "cohesive_energy_eV_per_atom": 4.27, "band_gap_eV": 1.79, "gap_is_direct": true, "least_direct_gap_eV": 1.79, "density_g_per_cm3": 7.52, "volume_Å3_per_atom": 26.3, "magnetic_order": "none", "formation_energy_with_spin_orbit_eV_per_atom": -1.05, "band_gap_with_spin_orbit_eV": 1.7, "least_direct_gap_with_spin_orbit_eV": 1.72, "dimensions_of_bonding": 3, "is_polar": false, "nearest_neighbours_Å": {"Au–S": 2.31, "Ba–S": 3.14}, "neighbours": {"Ba": "6 S (2 at 3.14 and 4 at 3.21 Å) [BaS₆ octahedron]", "Au": "2 S at 2.31 Å (180° apart)", "S": "2 Au at 2.31 Å (88° apart) and 3 Ba (1 at 3.14 and 2 at 3.21 Å)"}, "shortest_distances_of_other_pairs_Å": {"Au–Au": 3.21, "Ba–Au": 3.92}, "lowest_mixture_of_other_formulas": [{"formula": "Ba2AuS3", "space_group": "Immm", "share_of_atoms": 0.6, "formation_energy_eV_per_atom": -1.686, "structure_is_by_analogy": true}, {"formula": "AuS", "space_group": "C2/m", "share_of_atoms": 0.2, "formation_energy_eV_per_atom": -0.089, "structure_is_from": "our own calculations"}, {"formula": "Au", "share_of_atoms": 0.2}], "energy_above_that_mixture_meV_per_atom": -37}, "measured": ["Measured at an unlisted temperature: a = 6.390 Å and c = 12.787 Å (Zhou et al., Inorganic Chemistry, 2017; COD 4345844). The relaxed volume is 0.8% larger. In the measured cell, the relaxed fractional coordinates put every atom within 0.01 Å of its measured place.", "The measured optical gap is 2.49 eV, at an unstated temperature, taken here to be of the form with space group I4_1/amd (Zhou et al., Inorganic Chemistry, 2017).", "Measured: volume 26.10 Å³/atom (293 K, diffraction)."], "structure": {"origin_choice": 2, "cell": {"a": 6.411, "c": 12.801}, "sites": [["Ba", "4a", 0, 0.75, 0.125], ["Au", "8d", 0, 0, 0.5], ["S", "8e", 0, 0.25, 0.1201]], "relaxed_in": "r²SCAN+rVV10", "before_relaxation": {"source": "a measured one from the Crystallography Open Database", "space_group": "I4_1/amd", "origin_choice": 2, "cell": {"a": 6.39, "c": 12.787}, "sites": [["Ba", "4a", 0, 0.75, 0.125], ["Au", "8d", 0, 0, 0.5], ["S", "8e", 0, 0.25, 0.1197]]}}, "notes_on_the_results": {"notes": ["Through its 6 S, Ba shares edges with 4 Ba, and corners with 4 Ba (Ba–S–Ba 178°). That count leaves out Au.", "Learned potentials relaxed some other structures of this formula and put them higher, and DFT didn't calculate them. The nearest are in space groups Pnma and I4/mmm, and are estimated to lie about 150 and 315 meV per atom higher.", "The relaxed crystal is itself among the listed phases, and the Materials Project or the COD lists a sample in its space group.", "No moments survive from a start with parallel spins.", "The band gap is direct, at the zone-boundary point k = (0, 0, 1). Here k is in the reciprocal axes of the conventional cell."]}, "run_times": {"relaxation_and_ground_state": ["Our DFT code, r²SCAN+rVV10 single point, 3 runs (10 atoms): from 4 s (3×3×3 k-mesh) to 9 s (147 k-points) on 4 vCPUs, summing to 19 s.", "Our DFT code, r²SCAN+rVV10 relaxation (10 atoms, 32 k-points, 5 steps): 6 s on 4 vCPUs (AMD EPYC 9R45).", "Our DFT code, r²SCAN+rVV10 single point with band energies, 2 runs (10 atoms, 32 k-points): 7 s (bands at 6 k-points) and 12 s (bands at 40 k-points) on 4 vCPUs (Intel Xeon 6975P-C).", "Our DFT code, r²SCAN+rVV10+SOC single point with band energies (10 atoms, 3×3×3 k-mesh, bands at 8 k-points): 11 s on 4 vCPUs (AMD EPYC 9R45).", "Together these used 3.7 vCPU-minutes."]}}